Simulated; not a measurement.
{"case": "Pt in place of Ni at the interface of NiSi₂(111) on Si(111), type A", "method": "The results below are calculated by density functional theory, and not measured. Each follows the name of its functional. The learned potential PET-MAD relaxed 100 starting structures. From its lowest, r²SCAN in our DFT code (PAW, 500 eV, Gaussian smearing of 0.1 eV) relaxed 8 to 0.02 eV/Å on a shifted 3×3 k-mesh, and gave the listed sites' values on 6×6. The slab has a dipole correction. Its two ends are held, at the distance that PET-MAD's relaxation or else the clean cell gave, unless r²SCAN's stress across it was over 0.3 GPa and so reset that. HSE06, also in our DFT code, ran on the whole cell at r²SCAN's structures. Its value is its difference from r²SCAN on 4×4, added to r²SCAN's. Taking that on 3×3 instead moves the energies and shifts that are given by up to 0.04 eV. For 2 of HSE06's sites our DFT code warned that a state with a gap or unpaired electrons might lie lower, which wasn't pursued. Band edges are the bulk crystal's in the same functional, placed in the cell by the potential at its atoms. For the lower density, only each region's lowest site, and any undistorted rival of a distorted one, were relaxed again by r²SCAN in a wider cell, with spin where they had it and values on 3×3. The meshes leave a change of under about 0.03 eV between the densities unresolved. A site has spin only where a moment is given. Nothing has spin–orbit coupling.", "check_against_measurements": "This method failed its check against measurements: r²SCAN missed 14 segregation and partition energies at silicides and germanides by 0.46 eV (root mean square), against 0.28 eV for guessing zero, though nearly all of those rest on one study each and about half weren't at equilibrium. Its shifts at the lowest site missed 22 measured changes in the effective barrier, mostly at unknown densities of dopant, by 0.26 eV, against 0.29 eV for guessing no change, and had the right sign for only 11 of the 15 that were 0.1 eV or more. No measurement tested the segregation energy from the semiconductor's interior, which site is lowest, the barriers themselves, or any value in HSE06 or at the lower density.", "numerical_checks": "In 24 cases at contacts, r²SCAN single points in VASP came within 0.08 eV of our DFT code's for one segregation energy each and any shift, and a finer k-mesh moved those by up to 0.04 eV. A longer search found no lower site for that energy but for a form of Se in Si that only a dense sheet can take. A slab thinner by a fifth moved four dopants' energies at one contact by up to 0.07 eV from the semiconductor's interior and 0.13 eV from the metal's.", "limits": "This is one ordered interface at 0 K, with one dopant atom in each cell. It has no steps, dislocations, vacancies, clusters or second phases, which can dominate a real sample, and nothing tests whether so much of the dopant would dissolve.", "interface": "Calculated figures here are r²SCAN's, unless another method is named. NiSi₂ (fluorite type, space group Fm-3m, with a = 5.39 Å before straining) is laid with its (111) face on Si(111), and its [1 0 −1] direction along the semiconductor's [1 0 −1]. The semiconductor has r²SCAN's own lattice, and the contact is strained to fit it, by +1.1% both along that direction and across it. That leaves it under a mean tension of 2.3 GPa, which a relaxed film lacks. That stress lowers a dopant's energy inside the contact by about 0.07 eV for each 5 Å³ that it adds, and does the opposite for one that shrinks the crystal. The Si ends in a plane of 4 Si. The next plane has 4 Si, and the one over it 4 Ni. The bonds from the semiconductor to the contact, up to 1.2 times the sum of the covalent radii, are 4 Si–Si of 2.34 Å. In type A the two crystals have the same orientation. Each Ni atom at the interface has seven Si neighbours. The slab has 29 Å of the semiconductor under 14 Å of the contact. The contact's far face is held on the strained crystal's sites, and is bare. Hydrogen closes every bond of the semiconductor's far face. The learned potential PET-MAD searched over where each crystal ends and how the two lie, with single atoms of Ni and Si added or removed, and r²SCAN relaxed 3 of its lowest structures. The lowest of those was taken. Short anneals with that potential then found no lower arrangement of the same atoms. The search may have missed a lower structure, and kept only abrupt ones, so any mixing or further reaction of the two crystals is left out. The structure wasn't compared with a measured one.", "definitions": "The segregation energy is that of the cell with Pt on the lowest site found at the interface, less that with it on the lowest found in one side's interior, both in place of Ni. It is negative where the dopant prefers the interface, which reaches from about 3.1 Å under the boundary to 3.4 Å over it. The boundary is the height at which Si, below, meets NiSi₂. The energies in sites count from that lowest site at the interface. Every cell is neutral and has one dopant, so in an interior too the dopants form a sheet. Its carriers can pass to the other side, 1 to 2 nm away, so that reference isn't a bulk crystal's at a set Fermi level. The shift is the doped cell's barrier for electrons less the clean cell's, from the electrostatic potential at the deep atoms of each side, so that it includes any band bending in the first 1 to 2 nm. The barrier for holes changes by as much the other way. A barrier lies between the Fermi level and a band edge of bulk Si, and is negative where the Fermi level is in that band. Pt was also tried in place of Si or as an interstitial, with DFT only where the potential put that near the lowest. Sites that replace different atoms are compared at the chemical potentials that the crystals Si and NiSi₂ set.", "dopant_density_in_1e14_per_cm2": 1.95, "segregation_energy_eV": {"from the interior of NiSi₂": {"r2SCAN": -0.25, "HSE06": -0.12}}, "electron_barrier_shift_eV": {"r2SCAN": -0.02, "HSE06": 0.0}, "lowest_site_at_the_interface": {"relaxed_in": "r2SCAN", "place": "the second atomic layer of NiSi₂", "sort": "in place of Ni", "height_over_the_boundary_A": 2.0, "neighbours": "7 Si at 2.37 to 2.47 Å", "replaces_atom": 88}, "barriers_eV": {"r2SCAN": {"clean": {"for electrons": 0.53, "for holes": 0.25}, "doped": {"for electrons": 0.51, "for holes": 0.27}}, "HSE06": {"clean": {"for electrons": 0.71, "for holes": 0.44}, "doped": {"for electrons": 0.71, "for holes": 0.44}}}, "at_a_lower_density_in_r2SCAN": {"dopant_density_in_1e14_per_cm2": 0.49, "segregation_energy_eV": {"from the interior of NiSi₂": -0.24}, "electron_barrier_shift_eV": 0.0, "neighbours_at_the_interface": "7 Si at 2.37 to 2.49 Å"}, "over_all_sorts_of_site_in_r2SCAN": {"lowest_sort": {"at the interface": "in place of Ni", "inside Si": "in place of Si", "inside NiSi₂": "in place of Ni"}, "segregation_energy_eV": {"from the interior of Si": -1.42, "from the interior of NiSi₂": -0.25}, "electron_barrier_shift_eV": -0.02}, "sites": [{"relaxed_in": "r2SCAN", "place": "the interior of Si", "sort": "in place of Si", "height_over_the_boundary_A": -14.5, "neighbours": "4 Si at 2.33 to 2.35 Å", "replaces_atom": 36, "counts_as_the_interface": false, "energy_eV": {"r2SCAN": 1.42}, "raises_the_upper_ends_levels_against_the_lowers_by_eV": {"r2SCAN": 0.33}}, {"relaxed_in": "r2SCAN", "place": "the second atomic layer of NiSi₂", "sort": "in place of Ni", "height_over_the_boundary_A": 2.0, "neighbours": "7 Si at 2.37 to 2.47 Å", "replaces_atom": 88, "counts_as_the_interface": true, "energy_eV": {"r2SCAN": 0.0, "HSE06": 0.0}, "electron_barrier_shift_eV": {"r2SCAN": -0.02, "HSE06": 0.0}}, {"relaxed_in": "r2SCAN", "place": "the interior of NiSi₂", "sort": "in place of Ni", "height_over_the_boundary_A": 8.0, "neighbours": "8 Si at 2.45 to 2.47 Å", "replaces_atom": 113, "counts_as_the_interface": false, "energy_eV": {"r2SCAN": 0.25, "HSE06": 0.12}}], "change_in_an_electrons_potential_energy": {"about": "In r²SCAN, with the dopant on that lowest site: the median over the other atoms in slices of 4 Å, against the deep atoms of Si.", "height_over_the_boundary_A": [-30, -27, -22, -17, -14, -10, -6, -2, 2, 6, 10, 14], "eV": [0.0, 0.0, 0.0, 0.0, 0.0, 0.0, 0.0, 0.0, -0.01, 0.0, 0.02, 0.02]}, "structures": {"about": "Cartesian positions in Å, both relaxed in r²SCAN. The doped one has the lowest site at the interface, and began from PET-MAD's relaxed structure. Atoms count from 1.", "cell": [[7.6993, 0.0, 0.0], [-3.8496, 6.6678, 0.0], [0.0, 0.0, 59.6805]], "boundary_z": 38.21, "held_atoms": [1, 2, 8, 9, 15, 16, 22, 23, 29, 30, 31, 32, 117, 119, 120, 125, 127, 128, 133, 135, 136, 141, 143, 144], "clean": ["Si -1.917 3.330 7.995", "Si 0.008 4.442 8.755", "Si 0.009 4.441 11.109", "Si 1.934 5.553 11.896", "Si 1.935 5.552 14.252", "Si -3.840 6.664 15.038", "Si -3.839 6.663 17.395", "Si -3.842 6.665 7.995", "Si 1.932 1.108 8.755", "Si 1.934 1.107 11.109", "Si 3.859 2.219 11.896", "Si 3.860 2.219 14.252", "Si -1.915 3.330 15.038", "Si -1.914 3.330 17.395", "Si 1.932 3.331 7.995", "Si 3.857 4.442 8.754", "Si 3.859 4.441 11.109", "Si -1.916 5.553 11.896", "Si -1.915 5.552 14.252", "Si 0.010 6.664 15.038", "Si 0.011 6.664 17.395", "Si 0.008 6.664 7.995", "Si 5.782 1.108 8.755", "Si 5.784 1.107 11.109", "Si 0.009 2.219 11.896", "Si 0.010 2.218 14.252", "Si 1.935 3.330 15.038", "Si 1.936 3.330 17.395", "H -1.917 3.330 6.500", "H -3.842 6.665 6.500", "H 1.932 3.330 6.500", "H 0.008 6.664 6.500", "Si 1.935 1.107 18.181", "Si 1.936 1.107 20.538", "Si 3.861 2.218 21.324", "Si 3.862 2.218 23.681", "Si -1.913 3.329 24.467", "Si -1.912 3.329 26.825", "Si 0.013 4.441 27.611", "Si 0.014 4.440 29.968", "Si 1.938 5.552 30.753", "Si 0.011 4.441 18.181", "Si 0.012 4.441 20.538", "Si 1.936 5.552 21.324", "Si 1.937 5.552 23.681", "Si -3.837 6.663 24.467", "Si -3.837 6.663 26.825", "Si 1.937 1.107 27.610", "Si 1.939 1.106 29.968", "Si 3.863 2.218 30.753", "Si 5.785 1.107 18.181", "Si 5.786 1.107 20.538", "Si 0.011 2.218 21.324", "Si 0.012 2.218 23.681", "Si 1.937 3.329 24.467", "Si 1.938 3.329 26.825", "Si 3.862 4.441 27.610", "Si 3.863 4.440 29.968", "Si -1.912 5.552 30.753", "Si 3.860 4.441 18.181", "Si 3.861 4.441 20.538", "Si -1.914 5.552 21.324", "Si -1.912 5.552 23.681", "Si 0.012 6.663 24.467", "Si 0.013 6.663 26.825", "Si 5.787 1.107 27.610", "Si 5.788 1.106 29.968", "Si 0.013 2.218 30.753", "Si 1.939 5.551 33.111", "Si -3.836 6.663 33.896", "Si -3.832 6.661 36.256", "Si 1.942 1.105 37.035", "Si 1.973 1.087 39.379", "Si 3.864 2.217 33.111", "Si -1.912 3.329 33.896", "Si -1.907 3.327 36.256", "Si 0.017 4.439 37.035", "Si 0.048 4.421 39.379", "Si -1.911 5.551 33.111", "Si 0.013 6.663 33.896", "Si 0.018 6.661 36.256", "Si 5.791 1.105 37.035", "Si 5.822 1.087 39.379", "Si 0.014 2.218 33.111", "Si 1.938 3.329 33.896", "Si 1.943 3.327 36.256", "Si 3.866 4.439 37.035", "Ni -1.877 5.532 40.201", "Si -1.860 5.523 42.435", "Si 1.974 3.309 40.756", "Ni -3.786 6.634 43.185", "Si -3.802 6.644 45.497", "Si 0.060 4.414 43.909", "Ni 0.047 2.198 40.202", "Si 0.064 2.189 42.435", "Si 0.049 6.643 40.756", "Ni -1.861 3.300 43.185", "Si -1.877 3.310 45.497", "Si 1.985 1.080 43.909", "Ni 1.972 5.532 40.202", "Si 1.989 5.523 42.435", "Si -1.876 3.309 40.756", "Ni 0.064 6.634 43.185", "Si 0.048 6.644 45.497", "Si 3.910 4.414 43.909", "Ni 3.897 2.198 40.201", "Si 3.914 2.189 42.435", "Si -3.801 6.642 40.756", "Ni 1.989 3.301 43.185", "Si 1.973 3.310 45.497", "Si 5.835 1.080 43.909", "Si 3.898 4.421 39.379", "Ni 5.818 1.090 46.246", "Si 5.796 1.103 48.575", "Si -1.885 5.537 47.013", "Ni 3.867 2.217 49.332", "Si 3.862 2.220 51.662", "Si -3.835 6.663 50.129", "Ni 1.937 3.331 52.422", "Si 5.787 1.108 53.181", "Ni 3.893 4.424 46.246", "Si 3.871 4.437 48.575", "Si 0.040 2.203 47.013", "Ni 1.942 5.551 49.332", "Si 1.937 5.554 51.662", "Si -1.910 3.330 50.129", "Ni 0.012 6.665 52.422", "Si 3.862 4.442 53.181", "Ni 1.968 1.090 46.246", "Si 1.947 1.103 48.575", "Si 1.964 5.537 47.013", "Ni 0.017 2.217 49.332", "Si 0.013 2.220 51.662", "Si 0.015 6.663 50.129", "Ni -1.912 3.331 52.422", "Si 1.937 1.108 53.181", "Ni 0.044 4.424 46.246", "Si 0.022 4.437 48.575", "Si 3.889 2.203 47.013", "Ni -1.908 5.551 49.332", "Si -1.912 5.554 51.662", "Si 1.940 3.330 50.129", "Ni -3.837 6.665 52.422", "Si 0.012 4.442 53.181"], "doped": ["Si -1.917 3.330 7.874", "Si 0.008 4.442 8.633", "Si 0.011 4.441 10.989", "Si 1.935 5.552 11.777", "Si 1.937 5.551 14.135", "Si -3.837 6.662 14.922", "Si -3.836 6.661 17.280", "Si -3.842 6.665 7.874", "Si 1.932 1.108 8.633", "Si 1.935 1.106 10.989", "Si 3.860 2.218 11.777", "Si 3.862 2.217 14.135", "Si -1.913 3.328 14.922", "Si -1.911 3.327 17.280", "Si 1.932 3.331 7.874", "Si 3.857 4.442 8.633", "Si 3.860 4.440 10.989", "Si -1.915 5.552 11.777", "Si -1.912 5.551 14.135", "Si 0.012 6.662 14.922", "Si 0.014 6.662 17.280", "Si 0.008 6.664 7.874", "Si 5.782 1.108 8.633", "Si 5.785 1.107 10.989", "Si 0.010 2.218 11.777", "Si 0.012 2.217 14.135", "Si 1.937 3.328 14.921", "Si 1.939 3.328 17.280", "H -1.917 3.330 6.379", "H -3.842 6.665 6.379", "H 1.932 3.330 6.379", "H 0.008 6.664 6.379", "Si 1.939 1.105 18.067", "Si 1.941 1.104 20.425", "Si 3.865 2.216 21.213", "Si 3.867 2.215 23.572", "Si -1.907 3.327 24.358", "Si -1.906 3.327 26.716", "Si 0.018 4.437 27.506", "Si 0.020 4.436 29.865", "Si 1.945 5.551 30.647", "Si 0.014 4.439 18.067", "Si 0.016 4.438 20.426", "Si 1.941 5.549 21.213", "Si 1.942 5.548 23.572", "Si -3.831 6.660 24.358", "Si -3.830 6.659 26.716", "Si 1.944 1.103 27.506", "Si 1.946 1.101 29.866", "Si 3.874 2.211 30.647", "Si 5.788 1.105 18.068", "Si 5.790 1.104 20.426", "Si 0.016 2.216 21.213", "Si 0.018 2.215 23.572", "Si 1.942 3.326 24.360", "Si 1.944 3.325 26.719", "Si 3.869 4.437 27.506", "Si 3.871 4.436 29.865", "Si -1.904 5.547 30.655", "Si 3.864 4.439 18.067", "Si 3.865 4.438 20.426", "Si -1.909 5.549 21.211", "Si -1.907 5.548 23.569", "Si 0.017 6.659 24.358", "Si 0.018 6.659 26.716", "Si 5.793 1.103 27.497", "Si 5.795 1.102 29.853", "Si 0.017 2.211 30.646", "Si 1.948 5.552 33.004", "Si -3.827 6.658 33.803", "Si -3.822 6.654 36.168", "Si 1.950 1.117 36.928", "Si 1.985 1.171 39.271", "Si 3.878 2.210 33.005", "Si -1.902 3.323 33.804", "Si -1.897 3.322 36.170", "Si 0.042 4.425 36.930", "Si 0.141 4.367 39.272", "Si -1.901 5.546 33.016", "Si 0.024 6.658 33.804", "Si 0.027 6.655 36.170", "Si 5.802 1.099 36.947", "Si 5.834 1.080 39.295", "Si 0.018 2.209 33.004", "Si 1.947 3.324 33.763", "Si 1.951 3.321 36.111", "Si 3.859 4.423 36.927", "Pt -1.865 5.524 40.141", "Si -1.851 5.520 42.514", "Si 1.989 3.300 40.745", "Ni -3.789 6.638 43.187", "Si -3.805 6.647 45.498", "Si 0.077 4.406 43.897", "Ni 0.069 2.195 40.152", "Si 0.071 2.185 42.401", "Si 0.144 6.681 40.763", "Ni -1.850 3.280 43.190", "Si -1.875 3.301 45.499", "Si 1.995 1.083 43.898", "Ni 1.986 5.514 40.152", "Si 1.997 5.521 42.401", "Si -1.862 3.206 40.762", "Ni 0.088 6.639 43.190", "Si 0.057 6.649 45.500", "Si 3.913 4.406 43.897", "Ni 3.903 2.193 40.153", "Si 3.923 2.186 42.402", "Si -3.871 6.683 40.762", "Ni 1.999 3.296 43.156", "Si 1.974 3.310 45.481", "Si 5.844 1.077 43.928", "Si 3.830 4.367 39.270", "Ni 5.823 1.089 46.264", "Si 5.799 1.102 48.585", "Si -1.881 5.536 47.005", "Ni 3.866 2.218 49.331", "Si 3.862 2.220 51.662", "Si -3.834 6.664 50.127", "Ni 1.937 3.331 52.422", "Si 5.787 1.108 53.181", "Ni 3.894 4.422 46.236", "Si 3.872 4.436 48.571", "Si 0.046 2.204 47.013", "Ni 1.942 5.548 49.332", "Si 1.937 5.554 51.662", "Si -1.909 3.331 50.127", "Ni 0.012 6.665 52.422", "Si 3.862 4.442 53.181", "Ni 1.972 1.092 46.236", "Si 1.948 1.104 48.571", "Si 1.968 5.533 47.013", "Ni 0.021 2.219 49.332", "Si 0.013 2.220 51.662", "Si 0.015 6.663 50.127", "Ni -1.912 3.331 52.422", "Si 1.937 1.108 53.181", "Ni 0.047 4.423 46.236", "Si 0.023 4.437 48.571", "Si 3.892 2.203 47.012", "Ni -1.908 5.552 49.326", "Si -1.912 5.554 51.662", "Si 1.941 3.330 50.130", "Ni -3.837 6.665 52.422", "Si 0.012 4.442 53.181"]}, "run_times": ["r²SCAN relaxation in our DFT code, 9 runs (144 to 145 atoms): 122 to 210 s each on 16 vCPUs (AMD EPYC).", "search of the dopant's sites with the learned potential PET-MAD (144 atoms): 272 s on 16 vCPUs (Intel Xeon).", "r²SCAN single point in our DFT code, 13 runs (2 to 144 atoms): 3 to 618 s each on 16 vCPUs (AMD EPYC, Intel Xeon).", "HSE06 single point in our DFT code, 6 runs (144 atoms): 217 to 402 s each on 32 vCPUs (AMD EPYC).", "r²SCAN relaxation in our DFT code, 3 runs (576 atoms): 533 to 1,130 s each on 60 vCPUs (Intel Xeon).", "r²SCAN single point in our DFT code, 3 runs (576 atoms): 551 to 906 s each on 60 vCPUs (Intel Xeon).", "r²SCAN band edges of a bulk crystal in our DFT code, 2 runs (2 atoms): 5 s each on 16 vCPUs (AMD EPYC).", "HSE06 band edges of a bulk crystal in our DFT code (2 atoms): 7 s on 16 vCPUs (AMD EPYC)."]}